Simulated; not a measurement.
{"formula": "Zr2Mn2In", "space_group": "Cmmm", "property": "magnetic ordering temperature, exchange couplings and magnons", "method": {"name": "r²SCAN linear response, with a classical Monte Carlo", "program": "The DFT code and UppASD 6.0.2"}, "notes": ["These values belong to the calculated collinear order, which may well not be the real one, and another order would have others.", "The spins are turned slightly, with all the electrons free to relax, and the energy is mapped on E = −Σ J e·e over pairs of unit vectors, so a positive J favours parallel spins.", "The model leaves out anisotropy, which can hold a collinear order against a small gain.", "The Curie–Weiss temperature is much rougher than an ordering temperature, and can have the wrong sign where couplings compete.", "A coupling's neighbours are the number of such pairs that an atom of its first site has, on average.", "The remaining notes are on the crystal's structure and ground state.", "r²SCAN can give a metal moments that are too large, or that the real one lacks, and can choose the wrong order.", "r²SCAN's large moments on Mn made several metals' volumes over 5% too large in our tests."], "caution": "Some of these results are doubtful; see the notes after them.", "values": {"curie_temperature_K": null, "mean_field_temperature_K": null, "curie_weiss_temperature_K": 9.9, "model_keeps_the_order": false, "magnon_bandwidth_meV": null, "mean_spins_with_what_they_induce_μB": {"Mn": 3.85}, "chief_couplings": [{"pair": "Mn–Mn", "distance_Å": 2.66, "neighbours": 2, "J_meV": 9.0}, {"pair": "Mn–Mn", "distance_Å": 3.08, "neighbours": 2, "J_meV": -15.4}, {"pair": "Mn–Mn", "distance_Å": 4.06, "neighbours": 4, "J_meV": 4.4}, {"pair": "Mn–Mn", "distance_Å": 4.57, "neighbours": 2, "J_meV": -32.2}, {"pair": "Mn–Mn", "distance_Å": 5.51, "neighbours": 4, "J_meV": -5.4}, {"pair": "Mn–Mn", "distance_Å": 6.16, "neighbours": 2, "J_meV": 32.1}, {"pair": "Mn–Mn", "distance_Å": 7.66, "neighbours": 4, "J_meV": -3.8}, {"pair": "Mn–Mn", "distance_Å": 7.98, "neighbours": 8, "J_meV": 1.2}]}, "structure": {"cell": {"a": 4.567, "b": 14, "c": 3.078}, "sites": [["Zr", "4i", 0, 0.1208, 0], ["Mn", "4j", 0, 0.2984, 0.5], ["In", "2c", 0.5, 0, 0.5]], "relaxed_in": "r²SCAN", "starting_structure": "a calculated one from the Alexandria database"}, "ground_state": {"method": "r²SCAN", "program": "dft", "energy_above_hull_meV_per_atom": 129, "magnetic_order": "ferromagnetic", "kind_of_order_is_decided_in_this_method": false}, "notes_on_the_results": {"notes": ["In this calculation it is a metal.", "All of one atom's couplings add up to: Mn +2.57 meV. The model fades them out between 12 and 24 Å, and each sum is of the faded ones, though the chief couplings are given whole. Couplings that aren't listed change these sums markedly.", "Cooled in UppASD, the model ends in a spiral or canted state, 110 meV per spin below this order. That gain is 98.8% of the cooled state's energy. In that state the Mn–Mn pairs at 4.57 Å that are parallel in this order have a mean cosine of −1.00, and the Mn–Mn pairs at 5.51 Å that are parallel in this order have a mean cosine of −1.00.", "In a classical Monte Carlo (UppASD) the cooled state orders at 701 K, against 841 K in mean field. Since that state isn't the collinear order that was calculated, neither of its temperatures is given as a value. Couplings from small turns may not hold so far from the calculated order, so they suggest only that turning some spins would lower it.", "The response is on a k-mesh of 972 points, with a smearing of 0.1 eV.", "A metal's distant couplings converge slowly. In our test on 142 metals of up to 16 atoms, by the force theorem, a k-mesh 1.5 times as fine, with the couplings faded out by 36 Å, changed the mean-field temperature by a median 1%. It changed those stiffnesses and magnon speeds that we would give as values by a median 3%, and one in ten by over 14%, and it reversed the order's stability against small turns in 9 of the metals.", "The remaining notes are on the crystal's structure and ground state.", "The crystal's relaxation moved far from the starting structure.", "Another structure of this formula, one built by analogy with a form of Zr₂Ni₂In, in space group P4/mbm, lies 61 meV per atom below the crystal.", "The magnetic order is undecided, since the lowest states are too close to rank with confidence."]}, "run_times": {"this_property": ["r²SCAN single point (5 atoms, 144 k-points, spin-polarised, light settings): 9 s on 4 vCPUs (Intel Xeon).", "r²SCAN single point with exchange couplings (5 atoms, 972 k-points, spin-polarised): 27 min on 8 vCPUs (Intel Xeon).", "UppASD, classical Heisenberg Monte Carlo temperature scan with the model's ground state (2 spins and 1,194 couplings per cell, supercells of some thousands of spins): 6.8 min on 4 vCPUs (Intel Xeon).", "Together these used 4.0 vCPU-hours."]}}